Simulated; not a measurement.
{"formula": "Cs2BeGeO4", "space_group": "Fddd", "property": "relaxed structure and formation energy", "method": {"name": "r²SCAN", "program": "dft", "known_error": "On oxides and halides in our tests, it missed measured formation enthalpies by 0.07 eV per atom and volumes by 1% on average. Its competing phases and elements may have used any of our builds. Put on one zero, their energies agreed within 0.13 meV per atom in nine of ten, but about one magnetic run in fifty ended in another state."}, "notes": ["A learned potential took the relaxation's first steps, and DFT finished it. No distortion of lower symmetry was looked for, except any that an order of spins or orbitals brings, so the crystal may be unstable against one.", "The hull is built from a list of measured and predicted phases of these elements, in the same method. Most of those were relaxed by a learned potential and then loosely by DFT, which in a few left the potential's cell as it was.", "The formation energy is relative to bcc Cs, hcp Be, diamond Ge and O₂ molecules.", "Our list of phases has no other structure of this formula, so none was compared.", "The gap in r²SCAN is typically 20 to 30% too narrow, by our tests."], "structure": {"origin_choice": 2, "cell": {"a": 4.661, "b": 12.067, "c": 21.943}, "sites": [["Cs", "16g", 0.125, 0.125, 0.4515], ["Be", "8a", 0.125, 0.125, 0.125], ["Ge", "8b", 0.125, 0.125, 0.625], ["O", "32h", 0.112, 0.2997, 0.3348]], "relaxed_in": "r²SCAN", "before_relaxation": {"source": "a calculated one from the Alexandria database", "space_group": "Fddd", "origin_choice": 2, "cell": {"a": 4.717, "b": 12.274, "c": 22.322}, "sites": [["Cs", "16g", 0.125, 0.125, 0.4515], ["Be", "8a", 0.125, 0.125, 0.125], ["Ge", "8b", 0.125, 0.125, 0.625], ["O", "32h", 0.1112, 0.3001, 0.3351]]}}, "values": {"formation_energy_eV_per_atom": -2.094, "energy_above_hull_meV_per_atom": 69, "cohesive_energy_eV_per_atom": 4.64, "band_gap_eV": 4.58, "gap_is_direct": true, "least_direct_gap_eV": 4.58, "density_g_per_cm3": 4.43, "volume_Å3_per_atom": 19.28, "magnetic_order": "none", "dimensions_of_bonding": 3, "is_polar": false, "nearest_neighbours_Å": {"Be–O": 1.68, "Ge–O": 1.76, "Cs–O": 3.2}, "neighbours": {"Cs": "8 O at 3.20 to 3.32 Å", "Be": "4 O at 1.68 Å [BeO₄ tetrahedron, angles 98 to 117°]", "Ge": "4 O at 1.76 Å [GeO₄ tetrahedron, angles 92 to 120°]", "O": "1 Be at 1.68 Å, 1 Ge at 1.76 Å and 4 Cs at 3.20 to 3.32 Å"}, "shortest_distances_of_other_pairs_Å": {"Be–Ge": 2.33, "Cs–Be": 3.64, "Cs–Ge": 3.64, "Cs–Cs": 3.87}, "lowest_mixture_of_other_formulas": [{"formula": "Cs2GeO3", "space_group": "P2_1/c", "share_of_atoms": 0.75, "formation_energy_eV_per_atom": -1.891, "structure_is_from": "the Materials Project"}, {"formula": "BeO", "space_group": "P6_3mc", "share_of_atoms": 0.25, "formation_energy_eV_per_atom": -2.978, "structure_is_from": "the Materials Project"}], "energy_above_that_mixture_meV_per_atom": 69}, "notes_on_the_results": {"notes": ["Through its 4 O, Be shares edges with 2 Ge. Through its 4 O, Ge shares edges with 2 Be. That count leaves out Cs.", "No moments survive from a start with parallel spins.", "The band gap is direct, at Γ."]}, "run_times": {"relaxation_and_ground_state": ["The learned potential PET-MAD, first guess at the structure, which DFT may not use (16 atoms): 10 s on 4 vCPUs (AMD EPYC).", "r²SCAN single point, 2 runs (16 atoms): 25 s (135 k-points) and 36 s (40 k-points, spin-polarised) on 4 vCPUs (Intel Xeon).", "r²SCAN relaxation (16 atoms, 40 k-points, 6 steps): 40 s on 4 vCPUs (Intel Xeon).", "r²SCAN single point with band energies (16 atoms, 40 k-points, bands at 42 k-points): 4 s on 16 vCPUs (AMD EPYC).", "r²SCAN single point with band energies (16 atoms, 40 k-points, bands at 9 k-points): 22 s on 4 vCPUs (Intel Xeon).", "Together these used 9.9 vCPU-minutes."]}}